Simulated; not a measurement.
{"formula": "Sr3CaS4", "space_group": "P4/mmm", "property": "spin–orbit splittings at the band edges", "method": {"name": "r²SCAN with spin–orbit coupling", "program": "dft", "known_error": "In our tests on 11 semiconductors with no atom heavier than tellurium, r²SCAN's split-off energies were typically 5% under the measured ones (in Carrier and Wei, arXiv:cond-mat/0403409), while its gaps are usually too narrow, and its spin splittings have had only one test against measurement (Sakano et al., arXiv:1205.3005)."}, "notes": ["The bands, and so the gap, were made self-consistent with spin–orbit coupling, with no atom moved.", "The crystal has an inversion, which with time reversal keeps every level twofold, so no band's spins are split.", "The remaining notes are on the crystal's structure and ground state.", "The gap in r²SCAN+rVV10 is typically 20 to 30% too narrow, by our tests."], "structure": {"cell": {"a": 4.203, "c": 11.861}, "sites": [["Sr", "1a", 0, 0, 0], ["Sr", "2h", 0.5, 0.5, 0.2536], ["Ca", "1b", 0, 0, 0.5], ["S", "1c", 0.5, 0.5, 0], ["S", "1d", 0.5, 0.5, 0.5], ["S", "2g", 0, 0, 0.2566]], "relaxed_in": "r²SCAN+rVV10", "starting_structure": "a calculated one from the Open Quantum Materials Database"}, "values": {"r²SCAN_gap_without_the_coupling_eV": 2.86, "r²SCAN_gap_with_the_coupling_eV": 2.82, "valence_top_at": "Γ", "conduction_bottom_at": "Γ", "valence_split_off_energy_eV": 0.1, "valence_spin_splitting_meV": 0, "valence_spin_splitting_coefficient_α_eV_Å": 0, "conduction_spin_splitting_meV": 0, "conduction_spin_splitting_coefficient_α_eV_Å": 0}, "ground_state": {"method": "r²SCAN+rVV10", "program": "dft", "energy_above_hull_meV_per_atom": 19, "magnetic_order": "none"}, "notes_on_the_results": {"notes": ["Without the coupling, the valence edge at Γ has three levels within 5.9 meV. With it, the second pair of levels there lies 4.2 meV lower than the first, and the third 105 meV lower. That fits one threefold level which the crystal field has split, with a split-off energy of 102 meV, though the levels' orbitals weren't examined.", "Without the coupling, the conduction edge isn't a threefold level that lies clear of the other bands, so it gets no split-off energy."]}, "run_times": {"this_property": ["r²SCAN single point, 2 runs (8 atoms): 4 s (50 k-points) and 4 s (196 k-points) on 4 vCPUs (AMD EPYC).", "r²SCAN single point with band energies, 3 runs (8 atoms, 50 k-points): from 4 s (bands at 5 k-points) to 12 s (bands at 40 k-points) on 4 vCPUs (AMD EPYC), summing to 24 s.", "r²SCAN+SOC single point with band energies (8 atoms, 50 k-points, with a search for the band edges over many further k-points): 10 s on 16 vCPUs (AMD EPYC).", "Together these used 4.8 vCPU-minutes."]}}